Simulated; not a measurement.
{"formula": "Ta2Nb5Au", "space_group": "I4/mmm", "property": "plasma frequency and Fermi velocity", "method": {"name": "r²SCAN", "program": "The DFT code and BoltzTraP2 26.3.1", "known_error": "In our tests on 28 metals, its plasma frequencies missed the measured ones by 13% in the median and were mostly too high, most of all in the magnets Fe and FeSn, at 1.7 and 2.6 times the measured."}, "notes": ["BoltzTraP2 interpolated the bands from 2393 irreducible k-points. The sums over the Fermi surface are at 300 K, without spin–orbit coupling. The plasma frequency is Drude's, unscreened. All electrons are taken to have one mean free path λ, which isn't calculated. Correlations that make electrons heavier are left out."], "structure": {"cell": {"a": 6.581, "c": 6.561}, "sites": [["Ta", "4c", 0, 0.5, 0], ["Nb", "2a", 0, 0, 0], ["Nb", "8f", 0.25, 0.25, 0.25], ["Au", "2b", 0, 0, 0.5]], "relaxed_in": "r²SCAN", "starting_structure": "a calculated one from the Alexandria database"}, "values": {"plasma_frequency_eV": 5.4, "rms_fermi_velocity_1e5_m_per_s": 4.96, "resistivity_times_mean_free_path_1e-16_ohm_m2": 9.06, "lowest_plasma_frequency_eV": 5.22, "highest_plasma_frequency_eV": 5.48, "resistivity_times_mean_free_path_along_best_axis_1e-16_ohm_m2": 8.73, "resistivity_times_mean_free_path_along_worst_axis_1e-16_ohm_m2": 9.8}, "ground_state": {"method": "r²SCAN", "program": "dft", "energy_above_hull_meV_per_atom": 48, "magnetic_order": "none"}, "notes_on_the_results": {"notes": ["The plasma frequency is 5.48 eV in the ab plane and 5.22 along c, with a root mean square of 5.40. On their own k-mesh, these sums have 0.80 states per eV and atom at the Fermi level.", "The resistivity times λ is 8.73 × 10⁻¹⁶ Ω m² in the ab plane and 9.80 along c, with a harmonic mean of 9.06."]}, "run_times": {"this_property": ["r²SCAN single point with band energies, 2 runs (8 atoms, 7×7×7 k-mesh): 10 s (bands at 59 k-points) and 19 s (bands at 138 k-points) on 4 vCPUs (AMD EPYC).", "r²SCAN single point with band energies, 8 runs (8 atoms, 7×7×7 k-mesh): from 10 s (bands at 349 k-points) to 28 s (bands at 1,196 k-points) on 16 vCPUs (AMD EPYC), summing to 2.3 min.", "BoltzTraP2, band interpolation and Boltzmann transport, 5 runs (8 atoms, 9 bands): from 7 s (59 irreducible k-points) to 53 s (2,393 irreducible k-points) on 4 vCPUs (AMD EPYC), summing to 92 s.", "Together these used 44 vCPU-minutes."]}}